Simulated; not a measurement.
{"formula": "Gd4NCl5", "space_group": "C2/m", "property": "electric field gradients and quadrupole couplings", "method": {"name": "r²SCAN", "program": "dft", "known_error": "In our tests on 74 crystals, none a known magnet or with a U, 83 quadrupole couplings lay typically 10% from the measured ones, but small ones can be far off, and in four salts with nearly degenerate d orbitals Fe's Mössbauer splittings were mostly 1.6 to 3 times too large."}, "notes": ["The gradients are for atoms at rest. Vzz is the tensor's principal value of largest size. A coupling is the size of eQVzz/h, for the isotope's tabulated quadrupole moment Q (Stone, IAEA, INDC(NDS)-0833, 2021). A site's number counts its element's sites in the structure's order.", "Spin–orbit coupling is left out, which can move the gradients at and beside Gd. In our tests it moved some heavy elements' by next to nothing, and Bi's in Bi₂Se₃ by over half.", "The gradient at Gd1 and Gd2 is less sure than the known error says: in our tests on three metals, Gd's was 0.4 to 1.6 times the measured one.", "The gradients are those of the magnetic state, whose order, uneven filling of the orbitals or slight distortion can give a site a gradient or an asymmetry that the structure's symmetry forbids. Where it makes a site's atoms differ, the largest is given. An NQR line leaves out the hyperfine field of that order, which would split it.", "The remaining notes are on the crystal's structure and ground state.", "r²SCAN can choose the wrong magnetic order, or give one to a crystal that really has none."], "caution": "Some of these results are doubtful; see the notes after them.", "structure": {"cell": {"a": 16.868, "b": 3.704, "c": 7.747, "beta": 104.38}, "sites": [["Gd", "4i", 0.1445, 0, 0.0822], ["Gd", "4i", 0.4986, 0, 0.2094], ["N", "2a", 0, 0, 0], ["Cl", "2c", 0, 0, 0.5], ["Cl", "4i", 0.3278, 0, 0.169], ["Cl", "4i", 0.3353, 0, 0.6484]], "relaxed_in": "r²SCAN", "starting_structure": "a calculated one from the Open Quantum Materials Database"}, "values": {"sites": {"Gd1": {"Vzz_1e21_V_per_m2": 3.28, "asymmetry": 0.94, "isotope": "155Gd", "quadrupole_coupling_size_MHz": 101, "highest_NQR_line_MHz": 57.3}, "Gd2": {"Vzz_1e21_V_per_m2": 5.29, "asymmetry": 0.66, "isotope": "155Gd", "quadrupole_coupling_size_MHz": 162, "highest_NQR_line_MHz": 86.8}, "N": {"Vzz_1e21_V_per_m2": 1.43, "asymmetry": 0.92, "isotope": "14N", "quadrupole_coupling_size_MHz": 0.708, "highest_NQR_line_MHz": 0.694}, "Cl1": {"Vzz_1e21_V_per_m2": -7.61, "asymmetry": 0.5, "Vzz_axis": "at 89° to its shortest bond (to Gd)", "isotope": "35Cl", "quadrupole_coupling_size_MHz": 15.0, "highest_NQR_line_MHz": 7.82}, "Cl2": {"Vzz_1e21_V_per_m2": 3.65, "asymmetry": 0.27, "Vzz_axis": "along a (towards a neighbouring Gd)", "isotope": "35Cl", "quadrupole_coupling_size_MHz": 7.2, "highest_NQR_line_MHz": 3.65}, "Cl3": {"Vzz_1e21_V_per_m2": 1.32, "asymmetry": 0.89, "Vzz_axis": "at 19° to its shortest bond (to Gd)", "isotope": "35Cl", "quadrupole_coupling_size_MHz": 2.6, "highest_NQR_line_MHz": 1.46}}}, "ground_state": {"method": "r²SCAN", "program": "dft", "energy_above_hull_meV_per_atom": 32, "magnetic_order": "antiferromagnetic"}, "notes_on_the_results": {"notes": ["By Löwdin's projections, Cl1's p orbital along the axis of Vzz holds 1.91 electrons, and the two across it 1.77 each on average; Cl2's p orbital along the axis of Vzz holds 1.76 electrons, and the two across it 1.81 each on average; Cl3's p orbital along the axis of Vzz holds 1.77 electrons, and the two across it 1.79 each on average. These counts move charge from anions to cations, so they compare only between sites with like neighbours, and to about 0.03 electron. In our tests an imbalance of under 0.2 electron followed the gradient poorly.", "Where the asymmetry is near 1, Vzz's sign and axis say little.", "The remaining notes are on the crystal's structure and ground state.", "In its magnetic order, a distortion strains the crystal by up to 0.4% and shifts atoms by up to 0.04 Å, which is averaged out in the structure that is given.", "In r²SCAN, a gap as narrow as this crystal's is often half the real one, or less."]}, "run_times": {"this_property": ["r²SCAN single point with electric field gradients (20 atoms, 96 k-points, spin-polarised): 81 s on 16 vCPUs (AMD EPYC).", "r²SCAN single point (20 atoms, 96 k-points, spin-polarised): 1.9 min on 16 vCPUs (AMD EPYC).", "Together these used 52 vCPU-minutes."]}}